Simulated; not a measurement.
{"formula": "SrRuO3", "space_group": "I4/mcm", "property": "lattice thermal conductivity", "of": {"temperature_K": 300}, "method": {"name": "harmonic phonons by finite displacements in r²SCAN", "program": "Our DFT code for the forces and phonopy 4.13 for the interpolation, with our own scripts for the force constants and sums", "known_error": "In our tests of r²SCAN, 11 of 136 crystals with a measured structure had an imaginary mode, and in 7 crystals whose lowest mode was at 20i to 73i cm⁻¹, VASP's lay within 9 cm⁻¹ of it."}, "notes": ["The electrons are smeared by 0.15 eV, which weakens any anomaly that comes from the Fermi surface.", "The k-points can move a metal's low modes far: in our tests a denser mesh raised one by half in one metal, and made a large imaginary one real in another.", "The spectrum is that of this magnetic state, and weak moments that the real metal lacks could hide an instability.", "The remaining notes are on the crystal's structure and ground state.", "A real form can lie above another if it is made at high pressure or temperature. DFT can also misrank two forms, as r²SCAN puts rutile above anatase, and hcp Co above bcc.", "Without a U, r²SCAN can turn an insulating oxide or halide with moments into a metal.", "r²SCAN can give a metal moments that are too large, or that the real one lacks, and can choose the wrong order."], "caution": "Some of these results are doubtful; see the notes after them.", "structure": {"cell": {"a": 5.519, "c": 7.965}, "sites": [["Sr", "4b", 0, 0.5, 0.25], ["Ru", "4c", 0, 0, 0], ["O", "4a", 0, 0, 0.25], ["O", "8h", 0.2059, 0.7059, 0]], "relaxed_in": "r²SCAN", "starting_structure": "a calculated one from the Materials Project"}, "values": {"conductivity_W_per_m_K": null}, "ground_state": {"method": "r²SCAN", "program": "our DFT code", "energy_above_hull_meV_per_atom": 6, "magnetic_order": "ferromagnetic"}, "notes_on_the_results": {"notes": ["No conductivity was calculated, since the Boltzmann equation needs every phonon to be real.", "The imaginary modes weren't calculated again with more k-points, although too few can make one where the bands are steep.", "There are imaginary modes at 2 of the 4 wavevectors that were calculated. The lowest calculated mode is 90i cm⁻¹ at Γ. It has 95% of its kinetic energy on O. O moves furthest. So in r²SCAN the crystal would distort at 0 K, but that functional can invent such a mode in a magnetic metal. In our test it gave a stable ferromagnet (hcp Co) a mode of about 250i cm⁻¹ in two codes, where PBEsol has a real one at 266 cm⁻¹.", "The remaining notes are on the crystal's structure and ground state.", "The crystal lies 6 meV per atom above another structure of this formula, one from the Materials Project in space group Pnma.", "The Ru ions lie on a symmetry axis and, by a rough count from the net moment, may have their d level partly filled, and no run started from a Jahn–Teller distortion that alternates from ion to ion. So r²SCAN could have missed a gap that needs such a distortion, or an order of the orbitals or charges.", "The ground state leaves out spin–orbit coupling, which is strong on Ru, and can change or remove the moments, and with them the order and any gap."]}, "run_times": {"this_property": ["Our DFT code, r²SCAN single point (10 atoms, 8×8×8 k-mesh, spin-polarised): 22 s on 4 vCPUs (AMD EPYC).", "Our DFT code, r²SCAN single point, 25 runs (spin-polarised): from 25 s (10 atoms, 8×8×8 k-mesh) to 82 s (20 atoms, 256 k-points) on 16 vCPUs, summing to 21 min.", "phonopy, phonon spectrum and thermal properties from given force constants (10 atoms): 2 s on 4 vCPUs (AMD EPYC).", "phonopy, phonon density of states from given force constants (10 atoms): 2 s on 4 vCPUs (AMD EPYC).", "Together these used 5.5 vCPU-hours."]}}